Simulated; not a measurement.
{"formula": "Ni3Pt3Al2", "space_group": "Pmmm", "property": "orbital make-up of the electronic states", "method": {"name": "r²SCAN, with Löwdin's projections of the states", "program": "our DFT code", "known_error": "In our tests on 61 crystals, our DFT code and VASP agreed within 0.05 eV on a centre and 1 point on a share nine times in ten, but another choice of orbitals often changes a share by 10 to 60% of itself, and typically moves a centre by 0.1 eV, or by 0.3 for an early metal's d and 0.7 for a metal's p."}, "notes": ["Our DFT code projects the states on free atoms' orbitals, made orthogonal by Löwdin's method, and our own script averages over energy, so counts and shares are approximate.", "A shell's centre is the mean energy of the middle 80% of its filled states, over all its element's atoms, and its marks are the means around their 10% and 90% points. Its count includes its share of the bonds, so a formally empty shell has one too.", "Energies are from the Fermi level, and states are counted down to −12 eV, or −17 for Al 3p. A shell may have gaps between its marks, so its centre is a mean and needn't be a level. Weight in a distant band can pull a mark far out, and the centre too.", "Densities of states are of both spins, and are converged to about 5%, except beside narrow peaks and in dips. Those at the Fermi level are averaged over about 0.1 eV, so beside a steep edge they take in its tail.", "The rest of the states lies in shells that aren't named, such as most elements' outer s, or in no orbital, as between the atoms. Most metals' empty p shells aren't projected on, so their neighbours' counts and shares take in part of that weight.", "These states are calculated without spin–orbit coupling, which would split Pt 5d.", "The remaining notes are on the crystal's structure and ground state.", "r²SCAN can give a metal moments that are too large, or that the real one lacks, and can choose the wrong order."], "structure": {"cell": {"a": 3.787, "b": 3.839, "c": 7.139}, "sites": [["Ni", "1a", 0, 0, 0], ["Ni", "2s", 0.5, 0, 0.2427], ["Pt", "1c", 0, 0, 0.5], ["Pt", "1f", 0.5, 0.5, 0], ["Pt", "1h", 0.5, 0.5, 0.5], ["Al", "2r", 0, 0.5, 0.2453]], "relaxed_in": "r²SCAN", "starting_structure": "a calculated one from the Alexandria database"}, "values": {"filled_shells": {"Ni 3d": {"electrons_per_atom": 8.8, "centre_eV": -1.8, "lower_mark_eV": -4.0, "upper_mark_eV": -0.7}, "Pt 5d": {"electrons_per_atom": 9.0, "centre_eV": -3.97, "lower_mark_eV": -6.2, "upper_mark_eV": -1.3}, "Al 3p": {"electrons_per_atom": 2.2, "centre_eV": -4.75, "lower_mark_eV": -7.9, "upper_mark_eV": -1.5}}, "states_at_the_fermi_level_per_eV_per_atom": 0.44, "mean_states_per_eV_per_atom_in_ranges_from_the_fermi_level": {"−1.5 to 0 eV": 1.38, "−0.3 to 0 eV": 0.48, "0 to 0.3 eV": 0.54, "0 to 1.5 eV": 0.35}, "shares_at_the_fermi_level_percent": {"Ni 3d": 55, "Pt 5d": 23, "Al 3p": 7, "the rest": 16}, "states_at_the_fermi_level_per_eV_per_atom_of_its_element": {"Ni 3d": 0.64, "Pt 5d": 0.27, "Al 3p": 0.12}}, "ground_state": {"method": "r²SCAN", "program": "our DFT code", "energy_above_hull_meV_per_atom": 16, "magnetic_order": "ferromagnetic"}, "notes_on_the_results": {"notes": ["Within 1.5 eV of the Fermi level the density of states, per eV and atom and averaged over about 0.1 eV, is highest (2.22) at the lower end of that range. Within 1.5 eV of the Fermi level it is lowest (0.19) at +0.85 eV."]}, "run_times": {"this_property": ["Our DFT code, r²SCAN single point with density of states (8 atoms, 405 k-points, 2,601-point k-mesh for the density of states, spin-polarised): 37 s on 16 vCPUs (AMD EPYC)."]}}